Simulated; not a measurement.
{"material": "amorphous Sn₀.₈La₀.₂O₁.₉ on 4H-SiC", "family": "amorphous insulators on GaN and silicon carbide", "design": {"channel": "4H-SiC", "host": "Sn", "guest": "La", "share": 0.2, "nitrogen": 0}, "what": "band alignment of amorphous Sn₀.₈La₀.₂O₁.₉ on 4H-SiC(0001)", "method": "The line-up is the mean of 10 stacks in r²SCAN, and the insulator's edges are the median of 6 vibrating cells in dielectric-dependent PBE0. All were quenched with the learned potential PET-MAD. The channel's edges are HSE06's, with spin–orbit coupling. The code is our DFT code, but for the channel's lattice and spin–orbit shift and the permittivity, which are VASP's. The interfaces are abrupt, with no interlayer. A stack has a gap if r²SCAN gives it over 0.3 eV at its one k-point. The others are averaged in, and the barriers are unsound if they are the majority. The optical permittivity is from r²SCAN in VASP.", "check_against_measurements": {"summary": "Barriers for holes were compared with 18 photoemission values from three groups, mostly of simple oxides on GaN. A change of insulator within one group's values was 0.63 eV off, against 1.03 eV for predicting no change, but among the metal oxides alone it was hardly better than predicting no change. Barriers for electrons failed the same check (1.6 eV off, no better than no change), and oxynitrides, the interface's own dipole and the other properties are unchecked.", "properties": {"barrier for holes": {"bar": "missed, with an error in a change of 0.63 eV, where 0.5 was allowed and predicting no change gives 1.03", "least_change_taken_as_resolved": "0.65 eV"}}, "failed": {"barrier for electrons": "an error in a change of 1.63 eV, against a bar of 0.50 and 1.60 for predicting no change"}}, "known_limit": "Against 12 measured cases on GaN and SiC, ten of this method's conduction edges were within about 0.8 eV, as often high as low. MgO's was about 3 eV too low, and that of an oxide of Al and Ti 1.5 eV too high. So a change in the barrier for electrons between insulators was no better than predicting none.", "caveats": ["By our own rule, a cell is partly crystallised if its cations' strongest Bragg peak is over half a perfect crystal's. Glassy ones have 0.15 to 0.4 of it, and some lie between.", "The hybrid's gaps of these glasses can miss those of real films by about 2 eV either way. Silica's is 9.9 eV against a measured 8.9 (Afanas'ev and Stesmans, 2000), and MgO's barriers on GaN are 2.3 eV for holes and 0.1 for electrons, against a measured 1.2 and 2.8 (Supardan and colleagues, 2019)."], "percent_of_stacks_with_a_gap": 70.0, "channel_gap_ev": 3.137, "values": {"electron_barrier_ev": -1.495, "hole_barrier_ev": 1.959, "insulator_gap_ev": 3.601, "density_g_cm3": 6.103, "optical_permittivity": 3.932}, "standard_errors_of_sampling": {"electron_barrier_ev": 0.143, "hole_barrier_ev": 0.143, "insulator_gap_ev": 0.094, "density_g_cm3": 0.055, "optical_permittivity": 0.026}, "partly_crystallised_but_counted_with_the_rest": {"stacks": "0 of 10", "cells_of_the_glass": "0 of 6"}, "definitions": "The barrier for holes is the channel's valence edge less the insulator's, and that for electrons is the insulator's conduction edge less the channel's. By our own rule, the glass's valence edge passes over one filled level for every 20 anions, which in oxides usually puts it 0.2 to 0.7 eV under the highest, and with nitrogen can put it further. Its conduction edge passes over up to as many empty levels that are spread over fewer than ten atoms.", "run_times": ["r²SCAN and HSE06 on the channel's crystal in our DFT code (8 atoms): 8 s on 16 vCPUs (Intel Xeon).", "melt, quench and vibrations of the glass with PET-MAD, 6 runs (116 atoms): 1,493 to 1,889 s each on 4 vCPUs (AMD EPYC, Intel Xeon).", "r²SCAN relaxation of the glass in our DFT code, 6 runs (116 atoms): 153 to 797 s each on 16 vCPUs (AMD EPYC, Intel Xeon).", "levels of the glass in our DFT code, once with HSE06 and twice with dielectric-dependent PBE0, 6 runs (116 atoms): 384 to 1,039 s each on 16 vCPUs (AMD EPYC, Intel Xeon).", "melt and quench of the insulator on the channel with PET-MAD, 10 runs (267 atoms): 679 to 1,746 s each on 16 vCPUs (AMD EPYC, Intel Xeon).", "r²SCAN relaxation of the stack in our DFT code, 10 runs (363 atoms): 185 to 957 s each on 16 vCPUs (AMD EPYC, Intel Xeon)."]}